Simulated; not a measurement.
{"formula": "Ni5GeB", "space_group": "P4/mmm", "property": "orbital make-up of the electronic states", "method": {"name": "r²SCAN, with Löwdin's projections of the states", "program": "our DFT code", "known_error": "In our tests on 61 crystals, our DFT code and VASP agreed within 0.05 eV on a centre and 1 point on a share nine times in ten, but another choice of orbitals often changes a share by 10 to 60% of itself, and typically moves a centre by 0.1 eV, or by 0.3 for an early metal's d and 0.7 for a metal's p."}, "notes": ["Our DFT code projects the states on free atoms' orbitals, made orthogonal by Löwdin's method, and our own script averages over energy, so counts and shares are approximate.", "A shell's centre is the mean energy of the middle 80% of its filled states, over all its element's atoms, and its marks are the means around their 10% and 90% points. Its count includes its share of the bonds, so a formally empty shell has one too.", "Energies are from the Fermi level, and states are counted down to −12 eV, or −17 for Ge 4s, Ge 4p and B 2p. A shell may have gaps between its marks, so its centre is a mean and needn't be a level. Weight in a distant band can pull a mark far out, and the centre too.", "Densities of states are of both spins, and are converged to about 5%, except beside narrow peaks and in dips. Those at the Fermi level are averaged over about 0.1 eV, so beside a steep edge they take in its tail.", "The rest of the states lies in shells that aren't named, such as most elements' outer s, or in no orbital, as between the atoms. Most metals' empty p shells aren't projected on, so their neighbours' counts and shares take in part of that weight."], "caution": "The crystal's structure or ground state is in some doubt; see the notes after the results.", "values": {"filled_shells": {"Ni 3d": {"electrons_per_atom": 8.8, "centre_eV": -1.95, "lower_mark_eV": -4.1, "upper_mark_eV": -0.5}, "Ge 4s": {"electrons_per_atom": 1.5, "centre_eV": -9.93, "lower_mark_eV": -11.8, "upper_mark_eV": -4.1}, "Ge 4p": {"electrons_per_atom": 3.1, "centre_eV": -4.82, "lower_mark_eV": -7.2, "upper_mark_eV": -2.1}, "B 2p": {"electrons_per_atom": 2.9, "centre_eV": -4.13, "lower_mark_eV": -6.2, "upper_mark_eV": -1.1}}, "states_at_the_fermi_level_per_eV_per_atom": 0.72, "mean_states_per_eV_per_atom_in_ranges_from_the_fermi_level": {"−1.5 to 0 eV": 1.91, "−0.3 to 0 eV": 1.18, "0 to 0.3 eV": 0.41, "0 to 1.5 eV": 0.34}, "shares_at_the_fermi_level_percent": {"Ni 3d": 84, "B 2p": 5, "Ge 4p": 3, "Ge 4s": 2, "the rest": 6}, "states_at_the_fermi_level_per_eV_per_atom_of_its_element": {"Ni 3d": 0.85, "Ge 4s": 0.1, "Ge 4p": 0.15, "B 2p": 0.26}}, "structure": {"cell": {"a": 3.461, "c": 6.01}, "sites": [["Ni", "1a", 0, 0, 0], ["Ni", "4i", 0, 0.5, 0.3023], ["Ge", "1c", 0.5, 0.5, 0], ["B", "1b", 0, 0, 0.5]], "relaxed_in": "r²SCAN", "starting_structure": "a calculated one from the Alexandria database"}, "ground_state": {"method": "r²SCAN", "program": "our DFT code", "energy_above_hull_meV_per_atom": 41, "magnetic_order": "ferromagnetic", "kind_of_order_is_decided_in_this_method": false}, "notes_on_the_results": {"notes": ["Within 1.5 eV of the Fermi level the density of states, per eV and atom and averaged over about 0.1 eV, is highest (2.56) at −1.15 eV. It stays above half of that from −2.08 to −0.48 eV, which reaches beyond those 1.5 eV. Within 1.5 eV of the Fermi level it is lowest (0.16) at +0.50 eV.", "The remaining notes are on the crystal's structure and ground state.", "The magnetic order is undecided, since the lowest states are too close to rank with confidence. DFT often gives a metal weak moments that the real one lacks, so this one's may not be real."]}, "run_times": {"this_property": ["Our DFT code, r²SCAN single point with density of states (7 atoms, 600 k-points, 3,971-point k-mesh for the density of states, spin-polarised): 30 s on 16 vCPUs (AMD EPYC)."]}}